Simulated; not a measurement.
{"formula": "C6H3ONCl4", "space_group": "P-1", "property": "refractive index and optical absorption", "method": {"name": "r²SCAN+rVV10 by independent particles, moved to HSE06's gap, without excitons, local fields, phonons or spin–orbit coupling", "program": "dft", "known_error": "In our tests on three crystals of molecules or rare-gas atoms the refractive index was 6 to 9% too high, partly because their relaxed cells are denser than the measured ones."}, "notes": ["Local fields, which are strong in a molecule or a molecular ion, would lower the index most along its bonds, and can halve the birefringence, though they hardly changed a carbonate's.", "The onsets rest on HSE06's gap, which is too narrow in such crystals, and leave out excitons, which lower a real edge and so take back much of that error, or reverse it. In our two tests, that gap lay 0.3 and 0.4 eV above the measured edge of absorption.", "Coordinates of k are in the reciprocal axes of the conventional cell.", "The remaining notes are on the crystal's structure and ground state.", "In a crystal of molecules, the gap in r²SCAN+rVV10 was typically 35 to 45% narrower than by G₀W₀ in our tests."], "values": {"refractive_index_at_long_wavelengths": 1.81, "electronic_permittivity": 3.27, "refractive_index_at_589_nm": 1.88, "refractive_index_at_589_nm_by_polarisation": {"at 57° from a": 1.66, "at 40° from c": 1.79, "at 40° from a": 2.14}, "birefringence_at_long_wavelengths": 0.376, "birefringence_at_589_nm": 0.477, "abbe_number": 13, "onset_of_direct_absorption_at_1_per_μm_eV": 3.35, "onset_above_band_gap_eV": 0.2, "onset_of_direct_absorption_at_10_per_μm_eV": 3.36, "direct_absorption_at_589_nm_per_μm": 0, "efficiency_of_an_ideal_solar_cell_0.5_μm_thick_by_direct_absorption_percent": 1.8}, "structure": {"cell": {"a": 6.058, "b": 8.427, "c": 9.099, "alpha": 91.36, "beta": 106.98, "gamma": 96.35}, "sites": [["C", "2i", 0.0091, 0.1028, 0.2485], ["C", "2i", 0.091, 0.9561, 0.2845], ["C", "2i", 0.1116, 0.1711, 0.1423], ["C", "2i", 0.2437, 0.9364, 0.1977], ["C", "2i", 0.3899, 0.6652, 0.2773], ["C", "2i", 0.3797, 0.8137, 0.1774], ["H", "2i", 0.0448, 0.8751, 0.3635], ["H", "2i", 0.0927, 0.2832, 0.0883], ["H", "2i", 0.3516, 0.0886, 0.0417], ["O", "2i", 0.4949, 0.8219, 0.0869], ["N", "2i", 0.2509, 0.0695, 0.1134], ["Cl", "2i", 0.1076, 0.5798, 0.277], ["Cl", "2i", 0.1862, 0.8137, 0.6798], ["Cl", "2i", 0.4376, 0.2656, 0.5326], ["Cl", "2i", 0.476, 0.4825, 0.7938]], "relaxed_in": "r²SCAN+rVV10", "starting_structure": "a measured one from the Crystallography Open Database"}, "ground_state": {"method": "r²SCAN+rVV10", "program": "dft", "energy_above_hull_meV_per_atom": 235, "magnetic_order": "none"}, "notes_on_the_results": {"notes": ["Every transition is moved up by 0.77 eV, which makes the least direct gap 3.35 eV, as in HSE06. The band gap in HSE06 is 3.15 eV, and without phonons nothing is absorbed between the two.", "The transition across r²SCAN+rVV10's least direct gap, at a point near k = (−0.1, 0.04, 0.29), is weak: its Kane energy 2|p|²/m is 0.33 eV, as a mean over polarisations. No transition at that point up to 3.0 eV higher has a mean Kane energy of 1 eV. But absorption is strong just above that gap, so the transition across the least direct gap doesn't describe the edge.", "Some polarisation reaches 1 per μm at 3.35 eV, and at 4.44 eV all of them do, a spread of 1.09 eV. The first polarisation lies at 35° from b and the last at 46° from c, 70° apart.", "Up to 10 eV, the mean ε₂, smoothed by 0.1 eV, has 7 peaks, of which the lowest in energy and the most prominent are 2.2 at 3.7 eV, 2.5 at 4.0 eV, 3.0 at 6.7 eV and 2.3 at 9.1 eV.", "Sunlight (AM1.5G) offers 1.2 mA/cm² above the band gap of 3.15 eV, of which a film 500 nm thick on a mirror, with no reflection at its front, absorbs 0.7 by direct transitions. With only the radiative loss of a perfect absorber with that gap, a film's efficiency would be 1.8%."]}, "run_times": {"this_property": ["HSE06 single point with band energies (30 atoms, 24 k-points, bands at 5 k-points): 29 s on 32 vCPUs (Intel Xeon).", "r²SCAN+rVV10 single point with independent-particle optics (30 atoms, 45 k-points, 159 bands, k·p interpolation between the k-points): 37 s on 16 vCPUs (Intel Xeon).", "r²SCAN+rVV10 single point with independent-particle optics (30 atoms, 45 k-points, 1 k-point for the optics, 48 empty bands): 16 s on 16 vCPUs (Intel Xeon).", "Together these used 30 vCPU-minutes."]}}